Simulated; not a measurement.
{"formula": "C15H13Cl2N3O5", "space_group": "Cc", "property": "spin–orbit splittings at the band edges", "method": {"name": "r²SCAN with spin–orbit coupling", "program": "dft", "known_error": "In our tests on 11 semiconductors with no atom heavier than tellurium, r²SCAN's split-off energies were typically 5% under the measured ones (in Carrier and Wei, arXiv:cond-mat/0403409), while its gaps are usually too narrow, and its spin splittings have had only one test against measurement (Sakano et al., arXiv:1205.3005)."}, "notes": ["The bands, and so the gap, were made self-consistent with spin–orbit coupling, with no atom moved.", "The remaining notes are on the crystal's structure and ground state.", "In a crystal of molecules, the gap in r²SCAN+rVV10 was typically 35 to 45% narrower than by G₀W₀ in our tests."], "structure": {"cell": {"a": 9.93, "b": 20.905, "c": 7.343, "beta": 91.22}, "sites": [["C", "4a", 0, 0.0125, 0], ["C", "4a", 0.0208, 0.1884, 0.7683], ["C", "4a", 0.0708, 0.4299, 0.7703], ["C", "4a", 0.1792, 0.3561, 0.5647], ["C", "4a", 0.26, 0.1614, 0.3999], ["C", "4a", 0.2689, 0.1071, 0.5081], ["C", "4a", 0.2814, 0.4609, 0.6286], ["C", "4a", 0.2855, 0.2805, 0.3443], ["C", "4a", 0.2897, 0.3414, 0.4514], ["C", "4a", 0.3059, 0.2211, 0.4597], ["C", "4a", 0.3292, 0.1126, 0.6794], ["C", "4a", 0.3688, 0.2237, 0.6311], ["C", "4a", 0.3819, 0.1702, 0.7418], ["C", "4a", 0.391, 0.2835, 0.1965], ["C", "4a", 0.3931, 0.3841, 0.4406], ["H", "4a", 0.0161, 0.007, 0.855], ["H", "4a", 0.0611, 0.2198, 0.8752], ["H", "4a", 0.0635, 0.3921, 0.8714], ["H", "4a", 0.0929, 0.0294, 0.0657], ["H", "4a", 0.0946, 0.1832, 0.6628], ["H", "4a", 0.0912, 0.4756, 0.8348], ["H", "4a", 0.1864, 0.2764, 0.2774], ["H", "4a", 0.2284, 0.0621, 0.4598], ["H", "4a", 0.4064, 0.2695, 0.6801], ["H", "4a", 0.4128, 0.2362, 0.1419], ["H", "4a", 0.432, 0.1729, 0.8741], ["H", "4a", 0.4688, 0.4673, 0.0577], ["H", "4a", 0.477, 0.0679, 0.1909], ["O", "4a", 0.0032, 0.1248, 0.8427], ["O", "4a", 0.0828, 0.3198, 0.5872], ["O", "4a", 0.2211, 0.3112, 0.9832], ["O", "4a", 0.2749, 0.4855, 0.1938], ["O", "4a", 0.4166, 0.3544, 0.949], ["N", "4a", 0.1823, 0.4154, 0.651], ["N", "4a", 0.3378, 0.3205, 0.0306], ["N", "4a", 0.3918, 0.4415, 0.5286], ["Cl", "4a", 0.1869, 0.153, 0.1842], ["Cl", "4a", 0.3368, 0.0459, 0.8193]], "relaxed_in": "r²SCAN+rVV10", "starting_structure": "a measured one from the Crystallography Open Database"}, "values": {"r²SCAN_gap_without_the_coupling_eV": 2.54, "r²SCAN_gap_with_the_coupling_eV": 2.54, "valence_top_at": "Γ", "conduction_bottom_at": "Γ", "valence_spin_splitting_meV": 0, "valence_spin_splitting_coefficient_α_eV_Å": "under 0.05", "conduction_spin_splitting_meV": 0, "conduction_spin_splitting_coefficient_α_eV_Å": "under 0.05"}, "ground_state": {"method": "r²SCAN+rVV10", "program": "dft", "energy_above_hull_meV_per_atom": 345, "magnetic_order": "none"}, "notes_on_the_results": {"notes": ["Without the coupling, neither edge is a threefold level that lies clear of the other bands, so no split-off energy is given.", "Spins at the valence edge: the band's two branches lie within 1 meV of each other. Near Γ they have no splitting that is linear in k, or one with a coefficient under 0.05 eV Å.", "Spins at the conduction edge: the band's two branches lie within 1 meV of each other. Near Γ they have no splitting that is linear in k, or one with a coefficient under 0.05 eV Å."]}, "run_times": {"this_property": ["r²SCAN single point, 2 runs (76 atoms): 24 s (16 k-points) and 55 s (48 k-points) on 16 vCPUs (Intel Xeon).", "r²SCAN single point with band energies, 2 runs (76 atoms, 16 k-points): 21 s (bands at 5 k-points) and 35 s (bands at 44 k-points) on 16 vCPUs (Intel Xeon).", "r²SCAN+SOC single point with band energies (76 atoms, 16 k-points, with a search for the band edges over many further k-points): 4.5 min on 16 vCPUs (Intel Xeon).", "Together these used 1.8 vCPU-hours."]}}